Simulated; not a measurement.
{"material": "BiInO₃/PbHfO₃ on PbHfO₃(001)", "family": "junctions of perovskite oxides", "design": {"substrate": "PbHfO3", "face": "001", "first": "BiInO3", "second": "PbHfO3"}, "junction": "BiInO₃/PbHfO₃ on PbHfO₃(001)", "structure": "perovskite", "substrate": "PbHfO₃", "face": "(001)", "method": {"program": "dft", "version": "0.2.0 for most permittivities and relaxations of superlattices", "settings": "PAW at 520 eV. Each layer is relaxed in r²SCAN as a strained bulk crystal. Its band edges are those of a dielectric-dependent hybrid, which is PBE0 with its share of exact exchange set once to the inverse of the layer's electronic permittivity in r²SCAN. r²SCAN adds the shifts from a finer k-mesh and from spin–orbit coupling. The potentials at the atoms of an r²SCAN superlattice line up the two layers, whose middles are held while the interfaces relax, and the barriers are the mean of its two interfaces'."}, "check_against_measurements": {"summary": "The barrier for holes was compared with five measured junctions (Schafranek et al., 2011; Treske et al., 2015; Baniecki et al., 2017; Kim et al., 2019; Hoffmann et al., 2026), which are too few for a verdict. Two of the five are photoemission values that their authors think 0.3 and 0.4 eV too small, and two more junctions were left out since laboratories disagree. Its mean error was 0.58 eV in a value, more than the measured values' mean size of 0.34 eV, and 0.43 eV in a change between two junctions, which beats predicting no change (0.73 eV) only through one of the five. Two barriers calculated as 1.1 eV were measured as 0.16 and 0.30 eV, and one calculated as −0.54 eV as 0.15 eV. HSE06, which hadn't been chosen beforehand, did better on the same five, with 0.37 eV in a value and 0.16 eV in a change. The barrier for electrons did worse than predicting no change, with a mean error of 1.2 eV on six junctions, whose values were derived from valence offsets and gaps, or from tunnelling fits that their authors call underestimates (Kim et al., 2017 and 2019; Cho et al., 2021). Alloys and the gaps are unchecked.", "properties": {"barrier for holes": {"bar": "missed, with too few cases, an error in a change of 0.43 eV, against a bar of 0.35 and 0.73 for predicting no change, and an error in a value of 0.58 eV, against a bar of 0.17", "least_change_taken_as_resolved": "0.75 eV"}}, "failed": {"barrier for electrons": "an error in a change of 0.83 eV, against a bar of 0.13 and 0.27 for predicting no change"}}, "warnings": "An alloy is one small ordered cell, the interfaces are undoped, and the atoms don't vibrate. Whether a layer could be grown, or would relax its strain, separate or take another structure, is untested. Each bulk layer keeps a centre of inversion, so a ferroelectric is calculated unpolarised. The superlattice's free planes can polarise. In five junctions with a titanate, barring their moves in the plane changed the r²SCAN line-up by up to 0.05 eV. Relaxed in the DFT code's r²SCAN, eleven alloys' lattice constants lay from 0.1% below to 0.8% above the interpolated ones, so an alloy's strains can be out by that much. Two B cations in equal amounts are in rock-salt order, whose gap may be far from a random alloy's. The layers share an AO plane at one interface and a BO₂ plane at the other, and the barriers are the mean of the two. Those planes leave no charge even where the cations' valences differ, so any electron gas is left out.", "definitions": "The barrier for electrons is the second layer's conduction edge less the first's, and that for holes is the first's valence edge less the second's. Of the four methods, the last is the result, and the only one that the check against measurements speaks of. The substrate only sets the lattice in the plane. Strain is positive under tension, against a lattice that in an alloy is interpolated linearly between calculated ones.", "barriers_from_the_first_layer_into_the_second_eV": {"r²SCAN": {"electrons": 0.06, "holes": 0.079}, "HSE06": {"electrons": 0.007, "holes": 0.031}, "dielectric-dependent hybrid": {"electrons": 0.037, "holes": 0.027}, "that hybrid with spin–orbit coupling": {"electrons": 0.063, "holes": 0.011}}, "calculated_alignment": "between straddling and staggered, as one barrier is under 0.1 eV", "layers": [{"material": "BiInO₃", "is_an_ordered_model_of_an_alloy": false, "strains_along_the_cell_vectors_in_the_plane_percent": [0.38, 0.38], "principal_strains_in_the_plane_percent": [0.38, 0.38], "strain_along_the_growth_percent": -0.61, "mean_bonds_A": {"In–O": 2.186}, "mean_B_O_B_angles_degrees": {"in the plane": 140.3, "across the plane": 137.2}, "electronic_permittivity_r2scan": 5.78, "share_of_exact_exchange": 0.173, "orbitals_of_the_edges_r2scan": {"valence": {"O 2p": 0.773, "In 4d": 0.006, "Bi 6s": 0.199, "Bi 6p": 0.02}, "conduction": {"O 2s": 0.157, "O 2p": 0.066, "In 5s": 0.286, "In 5p": 0.054, "Bi 6s": 0.018, "Bi 6p": 0.417}}, "gap_eV": {"r²SCAN": 2.985, "HSE06": 3.657, "dielectric-dependent hybrid": 3.78, "that hybrid with spin–orbit coupling": 3.409}, "structure_before_relaxing_A": {"symbols": ["O", "O", "O", "O", "O", "O", "O", "O", "O", "O", "O", "O", "In", "In", "In", "In", "Bi", "Bi", "Bi", "Bi"], "cell": [[5.814, 0.0, 0.0], [0.0, 5.814, 0.0], [0.0, 0.0, 8.172389]], "positions": [[1.30815, 1.59885, -0.204313], [4.21515, 1.30815, 0.204313], [1.59885, 4.50585, -0.204313], [4.50585, 4.21515, 0.204313], [0.290696, 0.0, 2.043097], [2.616304, 2.907, 2.043097], [1.30815, 1.59885, 4.290507], [4.21515, 1.30815, 3.881882], [1.59885, 4.50585, 4.290507], [4.50585, 4.21515, 3.881882], [-0.290696, 0.0, 6.129292], [3.197696, 2.907, 6.129292], [0.0, 0.0, 0.0], [2.907, 2.907, 0.0], [0.0, 0.0, 4.086195], [2.907, 2.907, 4.086195], [2.907, 0.0, 2.043097], [0.0, 2.907, 2.043097], [2.907, 0.0, 6.129292], [0.0, 2.907, 6.129292]]}, "structure_after_relaxing_A": {"symbols": ["O", "O", "O", "O", "O", "O", "O", "O", "O", "O", "O", "O", "In", "In", "In", "In", "Bi", "Bi", "Bi", "Bi"], "cell": [[5.814, 0.0, 0.0], [0.0, 5.814, 0.0], [0.0, 0.0, 8.140852]], "positions": [[1.027937, 1.827738, 7.661201], [3.934937, 1.079262, 0.479651], [1.879063, 4.734738, 7.661201], [4.786063, 3.986262, 0.479651], [0.763957, 0.229717, 2.035213], [2.143043, 3.136717, 2.035213], [1.027937, 1.827738, 4.550077], [3.934937, 1.079262, 3.590775], [1.879063, 4.734738, 4.550077], [4.786063, 3.986262, 3.590775], [5.050043, -0.229717, 6.105639], [3.670957, 2.677283, 6.105639], [-0.0, 0.0, -0.0], [2.907, 2.907, -0.0], [0.0, 0.0, 4.070426], [2.907, 2.907, 4.070426], [2.950606, -0.217232, 2.035213], [-0.043606, 2.689768, 2.035213], [2.863394, 0.217232, 6.105639], [0.043606, 3.124232, 6.105639]]}}, {"material": "PbHfO₃", "is_an_ordered_model_of_an_alloy": false, "strains_along_the_cell_vectors_in_the_plane_percent": [0.0, 0.0], "principal_strains_in_the_plane_percent": [0.0, 0.0], "strain_along_the_growth_percent": -0.1, "mean_bonds_A": {"Hf–O": 2.089}, "mean_B_O_B_angles_degrees": {"in the plane": 159.4, "across the plane": 159.1}, "electronic_permittivity_r2scan": 5.77, "share_of_exact_exchange": 0.173, "orbitals_of_the_edges_r2scan": {"valence": {"O 2p": 0.765, "Pb 6s": 0.226}, "conduction": {"O 2s": 0.151, "O 2p": 0.065, "Hf 5s": 0.009, "Hf 6s": 0.007, "Hf 5d": 0.074, "Pb 6p": 0.692}}, "gap_eV": {"r²SCAN": 3.124, "HSE06": 3.696, "dielectric-dependent hybrid": 3.843, "that hybrid with spin–orbit coupling": 3.484}, "structure_before_relaxing_A": {"symbols": ["O", "O", "O", "O", "O", "O", "O", "O", "O", "O", "O", "O", "Hf", "Hf", "Hf", "Hf", "Pb", "Pb", "Pb", "Pb"], "cell": [[5.814, 0.0, 0.0], [0.0, 5.814, 0.0], [0.0, 0.0, 8.222]], "positions": [[1.30815, 1.59885, -0.205556], [4.21515, 1.30815, 0.205556], [1.59885, 4.50585, -0.205556], [4.50585, 4.21515, 0.205556], [0.290692, 0.0, 2.0555], [2.616308, 2.907, 2.0555], [1.30815, 1.59885, 4.316556], [4.21515, 1.30815, 3.905444], [1.59885, 4.50585, 4.316556], [4.50585, 4.21515, 3.905444], [-0.290692, 0.0, 6.1665], [3.197692, 2.907, 6.1665], [0.0, 0.0, 0.0], [2.907, 2.907, 0.0], [0.0, 0.0, 4.111], [2.907, 2.907, 4.111], [2.907, 0.0, 2.0555], [0.0, 2.907, 2.0555], [2.907, 0.0, 6.1665], [0.0, 2.907, 6.1665]]}, "structure_after_relaxing_A": {"symbols": ["O", "O", "O", "O", "O", "O", "O", "O", "O", "O", "O", "O", "Hf", "Hf", "Hf", "Hf", "Pb", "Pb", "Pb", "Pb"], "cell": [[5.814, 0.0, 0.0], [0.0, 5.814, 0.0], [0.0, 0.0, 8.213996]], "positions": [[1.283316, 1.622323, 7.927614], [4.190316, 1.284677, 0.286381], [1.623684, 4.529323, 7.927614], [4.530684, 4.191677, 0.286381], [0.377226, 0.03562, 2.053499], [2.529774, 2.94262, 2.053499], [1.283316, 1.622323, 4.393379], [4.190316, 1.284677, 3.820616], [1.623684, 4.529323, 4.393379], [4.530684, 4.191677, 3.820616], [5.436774, -0.03562, 6.160497], [3.284226, 2.87138, 6.160497], [0.0, -0.0, 0.0], [2.907, 2.907, 0.0], [0.0, -0.0, 4.106998], [2.907, 2.907, 4.106998], [2.946276, -0.061024, 2.053499], [-0.039276, 2.845976, 2.053499], [2.867724, 0.061024, 6.160497], [0.039276, 2.968024, 6.160497]]}}], "superlattice": {"thicknesses_A": {"BiInO₃": 22.4, "PbHfO₃": 26.7}, "atoms_held": [1, 3, 6, 8, 11, 14, 17, 20, 23, 26, 29, 31, 34, 36, 39, 42, 45, 48, 51, 53, 56, 59, 63, 66, 70, 73, 76, 79, 82, 85, 89, 92, 95, 98, 102, 105, 108, 111, 115, 118], "structure_before_relaxing_A": {"symbols": ["O", "O", "O", "O", "O", "O", "O", "O", "O", "O", "O", "O", "O", "O", "O", "O", "O", "O", "O", "O", "O", "O", "O", "O", "O", "O", "O", "O", "O", "O", "O", "O", "O", "In", "In", "In", "In", "In", "In", "In", "In", "In", "In", "In", "Bi", "Bi", "Bi", "Bi", "Bi", "Bi", "Bi", "Bi", "Bi", "Bi", "Bi", "O", "O", "O", "O", "O", "O", "O", "O", "O", "O", "O", "O", "O", "O", "O", "O", "O", "O", "O", "O", "O", "O", "O", "O", "O", "O", "O", "O", "O", "O", "O", "O", "O", "O", "O", "O", "O", "O", "O", "Hf", "Hf", "Hf", "Hf", "Hf", "Hf", "Hf", "Hf", "Hf", "Hf", "Hf", "Hf", "Hf", "Pb", "Pb", "Pb", "Pb", "Pb", "Pb", "Pb", "Pb", "Pb", "Pb", "Pb", "Pb", "Pb"], "cell": [[5.814, 0.0, 0.0], [0.0, 5.814, 0.0], [0.0, 0.0, 49.08283]], "positions": [[1.027937, 1.827738, 48.603179], [1.027937, 1.827738, 7.661201], [1.027937, 1.827738, 15.802053], [3.934937, 1.079262, 8.620503], [3.934937, 1.079262, 16.761355], [1.879063, 4.734738, 48.603179], [1.879063, 4.734738, 7.661201], [1.879063, 4.734738, 15.802053], [4.786063, 3.986262, 8.620503], [4.786063, 3.986262, 16.761355], [0.763957, 0.229717, 2.035213], [0.763957, 0.229717, 10.176065], [0.763957, 0.229717, 18.316917], [2.143043, 3.136717, 2.035213], [2.143043, 3.136717, 10.176065], [2.143043, 3.136717, 18.316917], [1.027937, 1.827738, 4.550077], [1.027937, 1.827738, 12.690929], [1.027937, 1.827738, 20.831781], [3.934937, 1.079262, 3.590775], [3.934937, 1.079262, 11.731627], [3.934937, 1.079262, 19.872479], [1.879063, 4.734738, 4.550077], [1.879063, 4.734738, 12.690929], [1.879063, 4.734738, 20.831781], [4.786063, 3.986262, 3.590775], [4.786063, 3.986262, 11.731627], [4.786063, 3.986262, 19.872479], [5.050043, 5.584283, 6.105639], [5.050043, 5.584283, 14.246491], [3.670957, 2.677283, 6.105639], [3.670957, 2.677283, 14.246491], [3.670957, 2.677283, 22.387343], [0.0, 0.0, 0.0], [0.0, 0.0, 8.140852], [0.0, 0.0, 16.281704], [2.907, 2.907, 8.140852], [2.907, 2.907, 16.281704], [0.0, 0.0, 4.070426], [0.0, 0.0, 12.211278], [0.0, 0.0, 20.35213], [2.907, 2.907, 4.070426], [2.907, 2.907, 12.211278], [2.907, 2.907, 20.35213], [2.950606, 5.596768, 2.035213], [2.950606, 5.596768, 10.176065], [2.950606, 5.596768, 18.316917], [5.770394, 2.689768, 2.035213], [5.770394, 2.689768, 10.176065], [5.770394, 2.689768, 18.316917], [2.863394, 0.217232, 6.105639], [2.863394, 0.217232, 14.246491], [0.043606, 3.124232, 6.105639], [0.043606, 3.124232, 14.246491], [0.043606, 3.124232, 22.387343], [1.283316, 1.622323, 24.15446], [1.283316, 1.622323, 32.368456], [1.283316, 1.622323, 40.582452], [4.190316, 1.284677, 24.727223], [4.190316, 1.284677, 32.941219], [4.190316, 1.284677, 41.155215], [4.190316, 1.284677, 0.286381], [1.623684, 4.529323, 24.15446], [1.623684, 4.529323, 32.368456], [1.623684, 4.529323, 40.582452], [4.530684, 4.191677, 24.727223], [4.530684, 4.191677, 32.941219], [4.530684, 4.191677, 41.155215], [4.530684, 4.191677, 0.286381], [0.377226, 0.03562, 26.494341], [0.377226, 0.03562, 34.708337], [0.377226, 0.03562, 42.922333], [2.529774, 2.94262, 26.494341], [2.529774, 2.94262, 34.708337], [2.529774, 2.94262, 42.922333], [1.283316, 1.622323, 28.834221], [1.283316, 1.622323, 37.048217], [1.283316, 1.622323, 45.262213], [4.190316, 1.284677, 28.261458], [4.190316, 1.284677, 36.475454], [4.190316, 1.284677, 44.68945], [1.623684, 4.529323, 28.834221], [1.623684, 4.529323, 37.048217], [1.623684, 4.529323, 45.262213], [4.530684, 4.191677, 28.261458], [4.530684, 4.191677, 36.475454], [4.530684, 4.191677, 44.68945], [5.436774, 5.77838, 22.387343], [5.436774, 5.77838, 30.601339], [5.436774, 5.77838, 38.815335], [5.436774, 5.77838, 47.029331], [3.284226, 2.87138, 30.601339], [3.284226, 2.87138, 38.815335], [3.284226, 2.87138, 47.029331], [0.0, 0.0, 24.440842], [0.0, 0.0, 32.654838], [0.0, 0.0, 40.868834], [2.907, 2.907, 24.440842], [2.907, 2.907, 32.654838], [2.907, 2.907, 40.868834], [2.907, 2.907, 0.0], [0.0, 0.0, 28.54784], [0.0, 0.0, 36.761836], [0.0, 0.0, 44.975832], [2.907, 2.907, 28.54784], [2.907, 2.907, 36.761836], [2.907, 2.907, 44.975832], [2.946276, 5.752976, 26.494341], [2.946276, 5.752976, 34.708337], [2.946276, 5.752976, 42.922333], [5.774724, 2.845976, 26.494341], [5.774724, 2.845976, 34.708337], [5.774724, 2.845976, 42.922333], [2.867724, 0.061024, 22.387343], [2.867724, 0.061024, 30.601339], [2.867724, 0.061024, 38.815335], [2.867724, 0.061024, 47.029331], [0.039276, 2.968024, 30.601339], [0.039276, 2.968024, 38.815335], [0.039276, 2.968024, 47.029331]]}, "structure_after_relaxing_A": {"symbols": ["O", "O", "O", "O", "O", "O", "O", "O", "O", "O", "O", "O", "O", "O", "O", "O", "O", "O", "O", "O", "O", "O", "O", "O", "O", "O", "O", "O", "O", "O", "O", "O", "O", "In", "In", "In", "In", "In", "In", "In", "In", "In", "In", "In", "Bi", "Bi", "Bi", "Bi", "Bi", "Bi", "Bi", "Bi", "Bi", "Bi", "Bi", "O", "O", "O", "O", "O", "O", "O", "O", "O", "O", "O", "O", "O", "O", "O", "O", "O", "O", "O", "O", "O", "O", "O", "O", "O", "O", "O", "O", "O", "O", "O", "O", "O", "O", "O", "O", "O", "O", "O", "Hf", "Hf", "Hf", "Hf", "Hf", "Hf", "Hf", "Hf", "Hf", "Hf", "Hf", "Hf", "Hf", "Pb", "Pb", "Pb", "Pb", "Pb", "Pb", "Pb", "Pb", "Pb", "Pb", "Pb", "Pb", "Pb"], "cell": [[5.814, 0.0, 0.0], [0.0, 5.814, 0.0], [0.0, 0.0, 49.08283]], "positions": [[1.184319, 1.790046, 48.813721], [1.027937, 1.827738, 7.661201], [0.978995, 1.861846, 15.821765], [3.934937, 1.079262, 8.620503], [3.8632, 1.06333, 16.676913], [1.93527, 4.756752, 48.957009], [1.879063, 4.734738, 7.661201], [1.836727, 4.744319, 15.808202], [4.786063, 3.986262, 8.620503], [4.604947, 4.136226, 16.917276], [0.717221, 0.211148, 2.062485], [0.763957, 0.229717, 10.176065], [0.709381, 0.296592, 18.276341], [2.321929, 3.182891, 2.037429], [2.143043, 3.136717, 10.176065], [2.184544, 3.124134, 18.321941], [1.111346, 1.813583, 4.569689], [1.027937, 1.827738, 12.690929], [0.95214, 1.88241, 20.576023], [4.199371, 1.275371, 3.440542], [3.934937, 1.079262, 11.731627], [4.002741, 1.091503, 19.781872], [1.948978, 4.772014, 4.524791], [1.879063, 4.734738, 12.690929], [1.635645, 4.545239, 20.892922], [4.833967, 3.971482, 3.681847], [4.786063, 3.986262, 11.731627], [4.807295, 3.912186, 20.156503], [5.057639, 5.588196, 6.112512], [5.050043, 5.584283, 14.246491], [3.688865, 2.668739, 6.126818], [3.670957, 2.677283, 14.246491], [3.498039, 2.906041, 22.434756], [0.013358, -0.065677, 0.020291], [0.0, 0.0, 8.140852], [-0.032443, -0.000359, 16.270711], [2.907, 2.907, 8.140852], [2.899752, 2.925302, 16.283406], [0.019724, -0.003778, 4.083743], [0.0, 0.0, 12.211278], [-0.005366, 0.016576, 20.338451], [2.940745, 2.898675, 4.087623], [2.907, 2.907, 12.211278], [2.884173, 2.848573, 20.373629], [2.857398, 5.48294, 1.924499], [2.950606, 5.596768, 10.176065], [2.977115, 5.594109, 18.20861], [5.648792, 2.609961, 2.102655], [5.770394, 2.689768, 10.176065], [5.863436, 2.61156, 18.450355], [2.856495, 0.210794, 6.13533], [2.863394, 0.217232, 14.246491], [0.041932, 3.122742, 6.075498], [0.043606, 3.124232, 14.246491], [-0.029978, 3.296312, 22.186363], [1.362416, 1.565118, 24.148795], [1.283316, 1.622323, 32.368456], [1.295898, 1.624536, 40.578507], [4.257629, 1.309259, 24.801596], [4.190316, 1.284677, 32.941219], [4.257002, 1.369127, 41.156743], [4.080257, 1.248973, 0.437295], [1.644045, 4.50188, 24.137915], [1.623684, 4.529323, 32.368456], [1.604265, 4.530622, 40.581897], [4.523944, 4.222496, 24.803917], [4.530684, 4.191677, 32.941219], [4.45506, 4.278522, 41.159518], [4.596898, 4.057303, 0.523797], [0.407536, -0.114845, 26.516443], [0.377226, 0.03562, 34.708337], [0.363368, 0.138606, 42.913491], [2.568902, 2.981412, 26.507024], [2.529774, 2.94262, 34.708337], [2.531015, 3.022042, 42.915064], [1.339496, 1.572457, 28.858062], [1.283316, 1.622323, 37.048217], [1.329771, 1.592714, 45.221859], [4.231418, 1.298738, 28.282687], [4.190316, 1.284677, 36.475454], [4.321037, 1.443428, 44.683571], [1.607085, 4.48809, 28.875277], [1.623684, 4.529323, 37.048217], [1.57332, 4.503897, 45.200872], [4.517306, 4.211946, 28.266438], [4.530684, 4.191677, 36.475454], [4.380989, 4.349233, 44.671477], [5.366989, 5.545666, 22.455315], [5.445789, 5.720755, 30.60851], [5.436774, 5.77838, 38.815335], [5.454751, 5.979317, 47.009194], [3.304576, 2.902058, 30.611814], [3.284226, 2.87138, 38.815335], [3.191477, 3.064352, 47.051184], [0.026301, 0.052372, 24.495943], [0.0, 0.0, 32.654838], [-0.004655, -0.010319, 40.85903], [2.925058, 2.878895, 24.463395], [2.907, 2.907, 32.654838], [2.906479, 2.898843, 40.8604], [2.872836, 2.843527, -0.001514], [0.017781, 0.022055, 28.565419], [0.0, 0.0, 36.761836], [-0.000898, -0.053761, 44.956136], [2.911922, 2.889204, 28.560043], [2.907, 2.907, 36.761836], [2.899321, 2.876612, 44.952977], [2.991753, 5.706279, 26.518053], [2.946276, 5.752976, 34.708337], [2.950081, 5.605967, 42.911316], [5.752372, 3.009243, 26.501499], [5.774724, 2.845976, 34.708337], [5.766486, 2.679352, 42.912744], [2.841095, -0.007229, 22.477954], [2.861871, 0.0309, 30.601572], [2.867724, 0.061024, 38.815335], [2.900026, -0.17511, 46.973954], [0.034774, 3.021467, 30.606136], [0.039276, 2.968024, 38.815335], [0.022207, 2.621152, 46.978184]]}}, "run_times": ["r²SCAN relaxation of a strained layer in the DFT code, 4 runs (20 atoms): 44 to 100 s each on 16 vCPUs (AMD EPYC).", "r²SCAN bands and permittivity of a strained layer in the DFT code, 2 runs (20 atoms): 128 to 207 s each on 16 vCPUs (AMD EPYC, Intel Xeon).", "r²SCAN, HSE06, dielectric-dependent hybrid and spin–orbit levels of a strained layer in the DFT code, 2 runs (20 atoms): 183 to 195 s each on 16 vCPUs (AMD EPYC, Intel Xeon).", "r²SCAN relaxation of the superlattice (120 atoms): 1,655 s on 16 vCPUs (Intel Xeon)."]}